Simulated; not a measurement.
{"material": "amorphous Si₆₅Al₂₃Ba₁₂ oxynitride with 19% N", "family": "silicate glasses and oxynitrides", "design": {"base": "Si", "second": "Al", "second_percent": 23, "third": "Ba", "third_percent": 12, "fourth": null, "fourth_percent": 0, "nitrogen": 19}, "nominal_atomic_percent": {"Al": 8.81, "Ba": 4.59, "N": 11.73, "O": 49.99, "Si": 24.89}, "method": "One cell of this glass, which learned potentials quenched from the melt and DFT then relaxed. One cell's values scatter about the glass's. Springs kept the hot anions from pairing. So fast a quench leaves more disorder than a real glass has, and the composition may really crystallise or unmix. VASP then calculated the cells in r²SCAN+rVV10 at one k-point, without spin. A cell counts as relaxed if no force is over 0.15 eV/Å. A learned potential proposes how the ions follow a strain or a field, and directions in which it slides are pinned. That can leave one cell's modulus a fifth too high. The moduli are Voigt's averages, an upper bound. Neighbours are counted within 1.32 times the cation's usual distance to its three nearest anions, and their means are over the cations. The mean bond length averages each kind of bond's median. The formation energy is from the elements' crystals and molecules, whose runs had their own cutoff and k-meshes, with no correction. The electrons' responses are plain r²SCAN's. The spectrum is of independent electrons on a finer mesh, with the empty bands raised by HSE06's shift. Tauc's line is fitted where α is 30,000 to 200,000 per cm, and no gap is given where it ends well below the cells' lowest transitions. The index is at 633 nm, from ε∞ in a finite field, with that spectrum's dispersion.", "check_against_measurements": {"summary": "Against measurements on dense films and bulk glasses of oxides and oxynitrides, this method's mean error, and its root-mean-square error in a change, were: density 1% low and 5% (45 cases); Young's modulus 18% low and 21% (29 cases); index 1% high and 3% (34 cases); dielectric constant κ 3% low and 37% (76 cases); Tauc gap 13% low and 23% (31 cases, and 1 with no value). Over amorphous materials of all sorts, they were 1% high and 2% for 50 bond lengths, and 1% high and 13% for 53 coordination numbers. No formation energy or thermal conductivity was compared.", "properties": {"density": {"bar": "met", "least_change_taken_as_resolved": "12%"}, "Young's modulus": {"bar": "missed, with an error in a change of 21% (23% among films), against a bar of 11% and 64% for predicting no change", "least_change_taken_as_resolved": "26%"}, "refractive index": {"bar": "missed, with an error in a change of 4.1% among films, against a bar of 3.5% and 19% for predicting no change", "least_change_taken_as_resolved": "7%"}, "dielectric constant κ": {"bar": "missed, with an error in a change of 37% (45% among films), against a bar of 15% and 90% for predicting no change", "least_change_taken_as_resolved": "45%"}, "Tauc gap": {"bar": "missed, with an error in a change of 23%, against a bar of 9% and 39% for predicting no change", "least_change_taken_as_resolved": "26%"}, "mean bond length": {"bar": "missed, with an error in a change of 2.7% among films, against a bar of 2% and 22% for predicting no change", "least_change_taken_as_resolved": "4%"}, "mean coordination number": {"bar": "missed, with an error in a change of 13% (15% among films), against a bar of 10% and 69% for predicting no change", "least_change_taken_as_resolved": "17%"}}}, "atoms_in_the_cell": {"Al": 9, "Ba": 4, "N": 11, "O": 49, "Si": 24}, "density_g_per_cm3": 2.894, "youngs_modulus_gpa": 77.105, "mean_coordination": 4.405, "mean_bond_length_angstrom": 1.911, "formation_energy_ev_per_atom": -2.69, "static_dielectric_constant": 6.673, "refractive_index": 1.618, "tauc_gap_ev": 5.069, "bulk_modulus_gpa": 53.473, "shear_modulus_gpa": 30.605, "electronic_dielectric_constant": 2.574, "hse06_gap_between_levels_at_gamma_ev": 4.754, "failures": [], "structure_from_the_learned_potential": {"cubic_cell_side_angstrom": 11.169, "positions_angstrom": {"Al": [[5.065, 0.529, 1.357], [0.281, 10.365, 9.165], [7.191, 4.834, 4.761], [5.152, 0.561, 7.35], [9.669, 6.512, 6.374], [4.218, 8.852, 6.032], [10.97, 1.203, 2.251], [4.15, 3.686, 0.684], [6.973, 10.506, 9.873]], "Ba": [[3.918, 5.774, 3.716], [1.683, 2.17, 9.761], [7.646, 3.254, 1.179], [9.21, 7.819, 10.368]], "N": [[5.472, 1.502, 5.75], [0.482, 8.678, 3.705], [6.054, 0.525, 10.911], [10.56, 1.618, 8.227], [5.467, 3.401, 10.2], [7.273, 6.72, 1.058], [10.604, 8.109, 6.124], [4.594, 10.048, 2.032], [8.528, 3.799, 8.438], [2.152, 8.573, 1.297], [2.265, 8.901, 6.157]], "O": [[0.744, 10.912, 2.106], [4.6, 7.39, 1.606], [11.053, 0.28, 10.505], [5.756, 10.508, 4.47], [3.906, 5.151, 8.582], [6.567, 10.862, 8.026], [8.871, 1.896, 10.259], [10.112, 9.62, 8.378], [4.906, 6.298, 10.543], [6.728, 8.654, 2.957], [2.065, 1.853, 3.71], [3.195, 3.676, 2.189], [6.779, 6.133, 3.694], [10.694, 8.485, 1.475], [6.537, 5.5, 8.497], [5.368, 3.391, 7.485], [3.732, 8.986, 10.693], [2.306, 6.866, 10.085], [9.219, 2.156, 5.985], [9.138, 6.419, 8.089], [7.99, 5.52, 6.195], [10.22, 1.898, 3.647], [8.146, 3.599, 3.95], [0.785, 2.563, 1.585], [2.896, 4.463, 10.856], [8.581, 10.463, 10.594], [5.548, 4.203, 5.041], [5.612, 1.427, 2.787], [0.918, 8.989, 10.015], [8.937, 7.534, 3.242], [4.055, 10.346, 7.094], [1.618, 10.932, 8.169], [0.694, 2.197, 6.012], [4.37, 1.268, 8.8], [7.067, 8.831, 9.178], [10.505, 5.302, 5.422], [5.731, 8.43, 6.814], [11.034, 6.14, 2.917], [2.454, 0.425, 5.728], [1.52, 6.6, 4.967], [7.732, 1.044, 4.16], [5.334, 4.826, 1.444], [10.422, 10.947, 6.163], [4.009, 1.81, 0.394], [9.482, 1.011, 1.33], [8.228, 9.246, 6.676], [1.311, 4.257, 3.795], [4.412, 8.392, 4.333], [3.242, 3.038, 5.811]], "Si": [[3.451, 5.739, 10.025], [6.881, 9.216, 7.598], [4.898, 3.06, 5.982], [10.54, 1.4, 6.566], [7.431, 7.224, 2.678], [10.485, 7.672, 2.896], [2.177, 8.366, 10.714], [9.853, 9.514, 6.788], [5.368, 9.355, 3.413], [8.011, 5.228, 7.868], [3.859, 8.817, 1.176], [9.293, 2.474, 8.796], [6.12, 0.91, 4.276], [1.804, 3.111, 2.71], [8.853, 2.192, 4.408], [5.658, 6.322, 0.822], [0.869, 9.336, 2.142], [2.119, 1.929, 5.317], [9.523, 0.535, 10.98], [0.973, 8.17, 5.295], [0.451, 5.51, 4.309], [5.091, 1.734, 10.189], [5.376, 4.372, 8.771], [2.408, 10.446, 6.854]]}}, "structure_relaxed_by_dft": {"cubic_cell_side_angstrom": 11.131, "positions_angstrom": {"Al": [[5.036, 0.536, 1.349], [0.257, 10.374, 9.128], [7.167, 4.827, 4.735], [5.15, 0.558, 7.321], [9.644, 6.482, 6.351], [4.206, 8.811, 6.008], [10.945, 1.197, 2.257], [4.134, 3.68, 0.664], [6.952, 10.461, 9.845]], "Ba": [[3.893, 5.756, 3.687], [1.692, 2.18, 9.749], [7.578, 3.218, 1.224], [9.223, 7.8, 10.324]], "N": [[5.469, 1.497, 5.726], [0.494, 8.644, 3.692], [6.03, 0.519, 10.873], [10.479, 1.553, 8.216], [5.417, 3.392, 10.168], [7.264, 6.703, 1.038], [10.571, 8.072, 6.098], [4.563, 10.027, 2.026], [8.524, 3.815, 8.462], [2.145, 8.538, 1.278], [2.268, 8.864, 6.144]], "O": [[0.761, 10.879, 2.099], [4.593, 7.375, 1.583], [11.018, 0.296, 10.502], [5.749, 10.468, 4.456], [3.876, 5.126, 8.536], [6.559, 10.815, 7.999], [8.834, 1.894, 10.264], [10.063, 9.6, 8.344], [4.888, 6.285, 10.486], [6.708, 8.641, 2.917], [2.054, 1.831, 3.695], [3.205, 3.653, 2.18], [6.749, 6.119, 3.671], [10.654, 8.456, 1.467], [6.507, 5.494, 8.47], [5.368, 3.38, 7.455], [3.714, 8.987, 10.631], [2.285, 6.868, 10.006], [9.172, 2.153, 5.983], [9.109, 6.419, 8.06], [7.961, 5.494, 6.178], [10.222, 1.9, 3.664], [8.133, 3.596, 3.936], [0.787, 2.553, 1.565], [2.868, 4.476, 10.829], [8.551, 10.418, 10.581], [5.534, 4.19, 5.004], [5.599, 1.437, 2.773], [0.89, 8.99, 9.979], [8.906, 7.51, 3.252], [4.059, 10.306, 7.067], [1.617, 10.911, 8.148], [0.691, 2.191, 6.022], [4.345, 1.259, 8.756], [7.044, 8.785, 9.164], [10.471, 5.258, 5.418], [5.701, 8.37, 6.805], [10.991, 6.107, 2.908], [2.456, 0.42, 5.71], [1.518, 6.567, 4.954], [7.727, 1.038, 4.127], [5.316, 4.817, 1.428], [10.385, 10.901, 6.115], [3.982, 1.799, 0.387], [9.437, 0.996, 1.373], [8.192, 9.188, 6.643], [1.317, 4.232, 3.781], [4.396, 8.353, 4.309], [3.233, 3.033, 5.788]], "Si": [[3.427, 5.736, 9.974], [6.856, 9.159, 7.58], [4.888, 3.052, 5.953], [10.494, 1.381, 6.549], [7.412, 7.207, 2.658], [10.451, 7.648, 2.893], [2.157, 8.36, 10.66], [9.815, 9.469, 6.752], [5.345, 9.325, 3.392], [7.985, 5.225, 7.853], [3.845, 8.799, 1.155], [9.252, 2.461, 8.794], [6.112, 0.906, 4.258], [1.812, 3.092, 2.695], [8.839, 2.19, 4.399], [5.649, 6.308, 0.801], [0.872, 9.3, 2.132], [2.108, 1.921, 5.304], [9.486, 0.532, 10.98], [0.978, 8.138, 5.283], [0.451, 5.476, 4.302], [5.068, 1.719, 10.147], [5.35, 4.359, 8.741], [2.41, 10.407, 6.839]]}}, "run_times": ["melt and quench on the learned potential PET-MAD-S 1.6 (with VASP's single points, to correct its pressure), 6 runs (97 to 99 atoms): 2,788 to 4,351 s each on 4 vCPUs (Intel Xeon).", "r²SCAN+rVV10 relaxation in VASP, 6 runs (97 to 99 atoms): 190 to 1,032 s each on 16 vCPUs (AMD EPYC, Intel Xeon).", "r²SCAN response to a field in VASP, 4 runs (97 to 99 atoms): 904 to 1,945 s each on 16 vCPUs (AMD EPYC, Intel Xeon).", "r²SCAN+rVV10 force constants in VASP, 4 runs (97 to 99 atoms): 397 to 1,033 s each on 16 vCPUs (AMD EPYC, Intel Xeon).", "r²SCAN+rVV10 elastic constants in VASP, 6 runs (97 to 99 atoms): 717 to 1,233 s each on 16 vCPUs (AMD EPYC, Intel Xeon).", "HSE06 levels in VASP, 4 runs (97 to 99 atoms): 144 to 225 s each on 16 vCPUs (AMD EPYC, Intel Xeon).", "r²SCAN optical spectrum in VASP, 4 runs (97 to 99 atoms): 324 to 709 s each on 16 vCPUs (AMD EPYC, Intel Xeon)."]}